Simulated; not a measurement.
{"formula": "CsAuTl", "space_group": "P2_1/c", "property": "Bader charges", "method": {"name": "r²SCAN, with Bader's analysis of the density", "program": "our DFT code", "known_error": "In our tests on over 100 crystals, our DFT code's and VASP's mean charges of an element differed by 0.01 e in the median, and by about 0.3 e at most, in perchlorates, where our DFT code's match a calculation with all the electrons."}, "notes": ["A Bader charge is not an oxidation state: in a salt it's usually smaller, and in an alloy it also counts how the atoms share the space.", "Our own script averages the atoms' charges, and gives any maximum of the density on a bond between two like atoms of a non-metal or metalloid to those atoms.", "Electrons between the atoms, as in an electride, count as an atom's unless the density has a maximum there.", "The values leave out spin–orbit coupling."], "values": {"mean_charges_e": {"Cs": 0.72, "Au": -0.76, "Tl": 0.04}, "mean_basin_volumes_Å3": {"Cs": 40.2, "Au": 37.1, "Tl": 35.5}}, "structure": {"cell": {"a": 6.859, "b": 7.756, "c": 9.334, "beta": 114.59}, "sites": [["Cs", "4e", 0.1914, 0.1105, 0.3956], ["Au", "4e", 0.3994, 0.6501, 0.2829], ["Tl", "4e", 0.2781, 0.597, 0.5433]], "relaxed_in": "r²SCAN", "starting_structure": "a calculated one from the Alexandria database"}, "ground_state": {"method": "r²SCAN", "program": "our DFT code", "energy_above_hull_meV_per_atom": 42, "magnetic_order": "none"}, "run_times": {"this_property": ["Our DFT code, r²SCAN single point with Bader charges (12 atoms, 192 k-points): 12 s on 16 vCPUs (AMD EPYC)."]}}